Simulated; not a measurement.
{"formula": "Ta2O3(SeO3)2", "space_group": "P2_1/c", "property": "band gap under pressure", "method": {"name": "r²SCAN, from cells of slightly less and more volume with the shape and atoms relaxed, at 0 K", "program": "dft", "known_error": "In our tests of r²SCAN on nine mostly stiff crystals without moments, the gap's dE/d ln V was on average 1.0 eV from the measured one and its dE/dP 7 meV per GPa, though a soft crystal's error per GPa can be many times that."}, "notes": ["The slopes leave out spin–orbit coupling, which can change them.", "The remaining notes are on the crystal's structure and ground state.", "In a wide-gap oxide of Ti, V, Nb, Ta, Mo or W, the gap in r²SCAN is typically 0 to 15% below the measured edge of absorption, by our tests."], "caution": "Some of these results are doubtful; see the notes after them.", "values": {"gap_slope_with_pressure_meV_per_GPa": null, "gap_slope_with_log_volume_eV": null, "least_direct_gap_slope_with_log_volume_eV": -3.37, "hydrostatic_bulk_modulus_GPa": 65.1}, "structure": {"cell": {"a": 7.194, "b": 7.455, "c": 14.436, "beta": 103.2}, "sites": [["Ta", "4e", 0.0529, 0.2032, 0.9317], ["Ta", "4e", 0.3712, 0.0035, 0.6011], ["Se", "4e", 0.1443, 0.6169, 0.8114], ["Se", "4e", 0.443, 0.0674, 0.8367], ["O", "2a", 0, 0, 0], ["O", "2d", 0.5, 0, 0.5], ["O", "4e", 0.0952, 0.5863, 0.6916], ["O", "4e", 0.1201, 0.0972, 0.3474], ["O", "4e", 0.1667, 0.6631, 0.0552], ["O", "4e", 0.2175, 0.1989, 0.5433], ["O", "4e", 0.2842, 0.0601, 0.9066], ["O", "4e", 0.2914, 0.0481, 0.726], ["O", "4e", 0.3861, 0.6433, 0.8283], ["O", "4e", 0.4833, 0.21, 0.3338]], "relaxed_in": "r²SCAN", "starting_structure": "a guess, made by putting other elements into another crystal's structure, and relaxing or resizing it with learned potentials"}, "ground_state": {"method": "r²SCAN", "program": "dft", "energy_above_hull_meV_per_atom": 0, "band_gap_eV": 3.68, "band_gap_with_spin_orbit_eV": 3.58, "magnetic_order": "none"}, "notes_on_the_results": {"notes": ["With 2% less and more volume (steps of 0.02 in ln V), and the shape and atoms relaxed, the pressure changes by +1.31 and −1.29 GPa, which is a bulk modulus of 65.1 GPa. Each 1% of volume changes a by 0.33%, b by 0.39% and c by 0.27%, and the angles too.", "The r²SCAN gap changes by +73 meV when squeezed and by −89 meV when stretched. Those make no single slope, as the bottom of the conduction bands moves to another k-point when stretched. The squeezed side alone gives a dE/d ln V of −3.65 eV and the stretched side −4.45, and neither counts as a result.", "The least direct gap changes by +65 meV when squeezed and by −70 meV when stretched, so its dE/d ln V is −3.37 eV and its dE/dP is 51.8 meV per GPa."]}, "run_times": {"this_property": ["r²SCAN relaxation in a fixed cell, 9 runs (52 atoms, 60 k-points): from 38 s (4 steps) to 3.7 min (7 steps) on 16 vCPUs, summing to 17 min.", "r²SCAN single point with band energies, 3 runs (52 atoms, 18 k-points): from 27 s to 46 s (both of those: bands at 28 k-points) on 16 vCPUs (Intel Xeon), summing to 1.7 min.", "Together these used 5.0 vCPU-hours."]}}